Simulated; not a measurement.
{"formula": "PbSO3", "space_group": "P2_1/m", "property": "lattice thermal conductivity", "of": {"temperature_K": 600}, "method": {"name": "the phonons' Boltzmann equation with three-phonon, four-phonon and isotope scattering, and wave-like tunnelling between branches, on forces from r²SCAN", "program": "The DFT code, phono3py 4.13 and FourPhonon 1.3, with our own scripts for the force constants", "known_error": "In our tests near 300 K, some in PBEsol, crystals that were too anharmonic for this method or had imaginary modes came out at 0.3 to 4 times the measured value."}, "notes": ["Wavevectors q are in the reciprocal axes of the conventional cell.", "The vibrations are calculated without spin–orbit coupling, which can shift them with such heavy atoms.", "The remaining notes are on the crystal's structure and ground state.", "The gap in r²SCAN is typically 20 to 30% too narrow, by our tests.", "With spin–orbit coupling a gap in r²SCAN is usually too narrow, so it needn't be nearer the real one than the gap without."], "caution": "Some of these results are doubtful; see the notes after them.", "structure": {"cell": {"a": 4.514, "b": 5.345, "c": 6.351, "beta": 105.86}, "sites": [["Pb", "2e", 0.1439, 0.25, 0.2777], ["S", "2e", 0.412, 0.25, 0.8262], ["O", "2e", 0.7625, 0.25, 0.8665], ["O", "4f", 0.301, 0.0243, 0.6743]], "relaxed_in": "r²SCAN", "starting_structure": "a measured one from the Crystallography Open Database"}, "values": {"conductivity_W_per_m_K": null}, "ground_state": {"method": "r²SCAN", "program": "dft", "energy_above_hull_meV_per_atom": 100, "magnetic_order": "none"}, "notes_on_the_results": {"notes": ["The conductivity isn't settled, since at 600 K the calculated widths of its phonons are on average 27.5% of their frequencies, counting none as over 100%, and we trust this perturbation theory only up to 8%. Without four-phonon scattering, whose calculated rates are unsure once they are so high, the mean width would be 11.6%. The fitted force constants give no imaginary phonon.", "The solution itself came to 0.68 W/(m K), as a mean over directions. That and the figures below may be far off, and count as no values. In our tests, crystals that were too anharmonic mostly came out at 0.4 to 0.9 times their measured conductivities, but CuI at 4 times. The force constants were fitted to the forces in 142 randomly displaced supercells, with Born charges found by perturbation theory with r²SCAN.", "By direction, the solution came to 0.68 W/(m K) along a, 0.77 along b and 0.49 along c, and its principal values are 0.44, 0.77 and 0.83. The lowest lies 22° from c.", "The heat capacity is 2.55 MJ/(m³ K). In displacements as large as classical thermal motion's, the cubic forces are 20% of the harmonic ones. The strongest bonds set that figure, which says little of a loosely held atom. Over all the modes, most of which carry little heat, the phonons' widths are on average 27.5% of their frequencies, and would be 11.6% without four-phonon scattering. Four-phonon collisions make 50% of the scattering of those that carry the heat.", "Half of the heat is carried by phonons below 62 cm⁻¹, and nine tenths below 479, in a spectrum that reaches 991 and whose widest gap runs from 637 to 850. Half is carried by free paths of over 0.66 nm, in modes that hold 3.7% of the heat capacity. Half is carried by phonons that are faster than 1.5 km/s, and half by those that live longer than 0.68 ps. These medians follow whichever modes still carry the heat, so more scattering can raise them.", "By frequency, in steps of 100 cm⁻¹ from zero, the shares of the heat are 64, 14, 3, 0, 13, 0 and 2%, with 4% above 700. By branch, counted from the lowest at each wavevector, the first 6 carry 11, 16, 19, 3, 7 and 5%, and the other 24 together 38%.", "These are the 8 modes with the largest shares of the heat on this mesh of 891 wavevectors, each with its number of equivalent wavevectors, its frequency, speed and lifetime, and their joint share: branch 3 at q = (0, 0, 1/9), ×2, 24 cm⁻¹, 4.0 km/s, 6.0 ps, 4.6%; branch 3 at q = (1/11, 0, 0), ×2, 29 cm⁻¹, 4.1 km/s, 3.0 ps, 2.9%; branch 3 at q = (0, 1/9, 0), ×2, 29 cm⁻¹, 3.8 km/s, 3.0 ps, 2.6%; branch 3 at q = (1/11, 0, −1/9), ×2, 26 cm⁻¹, 3.2 km/s, 3.9 ps, 2.1%; branch 3 at q = (0, 1/9, 1/9), ×4, 34 cm⁻¹, 3.5 km/s, 1.8 ps, 2.0%; branch 2 at q = (1/11, 0, 0), ×2, 14 cm⁻¹, 2.1 km/s, 7.5 ps, 1.8%; branch 2 at q = (0, 0, 1/9), ×2, 12 cm⁻¹, 1.9 km/s, 8.6 ps, 1.6%; branch 1 at q = (1/11, 1/9, 0), ×4, 17 cm⁻¹, 1.9 km/s, 3.0 ps, 1.1%. The modes nearest Γ also stand for the longer waves that the mesh misses, so their shares, and those of the lowest frequencies, depend on the mesh. The four-phonon rates are sampled at random, so the lifetime and share of a mode that is scattered mostly that way can be far off.", "It would be 39% higher without four-phonon scattering, the same with one isotope of each element, and the same by relaxation times, which treat every collision as resisting the flow. Tunnelling between modes gives 69% of it, or 0.47 W/(m K), which is left out of the shares of the heat above. Our own correction for the longest sound waves, which phono3py's mesh samples poorly, gives 3% of the conductivity. In grains of 100 nm, whose walls scatter every phonon, it is 0.67 W/(m K), or 99% as much. That includes 0.47 W/(m K) of tunnelling, which was calculated again with the walls' scattering added to the modes' widths. Of the heat in those grains, tunnelling aside, half is carried below 68 cm⁻¹ and nine tenths below 479, and the lowest three branches carry 44%. With tunnelling, the conductivity within such a grain is 0.67 W/(m K) along a, 0.76 along b and 0.49 along c. Tunnelling isn't calculated again for the mean values without four-phonon scattering and with one isotope of each element, but is held at 0.47 W/(m K).", "By the fitted force constants, the lowest optical mode at Γ is 50 cm⁻¹, moving the atoms mostly along a, with 100% of its kinetic energy on Pb; and the lowest mode of the waves that double the cell, at q = (0, 1/2, 1/2), is 38 cm⁻¹, with 98% of its kinetic energy on Pb. Under 40 cm⁻¹ the fit can be off by tens of cm⁻¹, and can hide a weak instability. A mode can be low because its atoms are heavy, so these shares needn't show which atom is held most loosely.", "At 600 K its phonons are strongly damped. Heat then also shifts their frequencies, which is left out, and can change the value by a third or more. The widths and the four-phonon share may be too high, and the conductivity too low, since the crystal has stiff bonds, with phonons up to 991 cm⁻¹, and where such bonds swing, as in a molecular ion, this method can overstate four-phonon scattering.", "A separate calculation of its harmonic spectrum, by frozen waves, found no imaginary mode at its own wavevectors."]}, "run_times": {"this_property": ["Drawing of randomly displaced supercells: 1 s on 4 vCPUs (AMD EPYC).", "r²SCAN single point, 120 runs: from 9 s (30 atoms, 2×2×2 k-mesh) to 42 s (50 atoms, 6 k-points) on 4 vCPUs, summing to 33 min.", "r²SCAN single point, 26 runs: from 7 s to 13 s (both of those: 50 atoms, 2×2×2 k-mesh) on 16 vCPUs, summing to 4.0 min.", "r²SCAN DFPT permittivity and Born charges with their ground state (10 atoms, 60 k-points, further k-points of its own for the field's response): 9 s on 16 vCPUs (AMD EPYC).", "phono3py and FourPhonon, phonon Boltzmann transport with three-phonon scattering and randomly sampled four-phonon processes, after a fit of force constants to given forces (10 atoms, 891 three-phonon q-points): 5.3 min on 16 vCPUs (AMD EPYC).", "Together these used 4.7 vCPU-hours."]}}